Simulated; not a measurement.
{"film": "amorphous Ga–Zn oxide (Ga:Zn = 5:1)", "defect": "one H in an oxygen vacancy", "method": "Plane-wave PAW DFT in VASP 6.6.1, with the potentials In_d, Ga_d_GW, Zn, O and H, at 450 eV, in a periodic amorphous cell of about 72 metal atoms, made self-consistent at the one k-point (¼, ¼, ¼). Each run begins with a rough one in PBEsol, which in a charged cell gives a BRMIX warning, as it starts from neutral atoms. Every run is a single point at a structure that r²SCAN relaxed in our DFT code, in a cell that a learned potential had quenched. A defect's structure is a minimum from a search about one site. It needn't be the lowest there, nor its charge the stable one. The cell has one defect for about 100 O, and a uniform background cancels any charge. Its O are matched to the perfect film's by the least movement, which also names any vacant site, and a distance from the defect is from the nearest of that site and its H. r²SCAN and LAK are meta-GGAs, and HSE06 is a screened hybrid. A shift is a core electron's binding energy, as XPS sees it, less its element's mean in the perfect cell. An initial-state shift has no hole, and is that of the depth of r²SCAN's 1s level, for the metals too. A shift with the hole comes from the cost in total energy of taking an electron from one atom's O 1s, In 3d, Ga 2p or Zn 2p shell and out of the cell, while the valence electrons relax, without spin, and the atoms and the other core electrons are held. That cost less the 1s level's depth is set against its mean over eight O, or two atoms of that metal, drawn at random from the perfect cell, and the difference is added to the initial-state shift. A defect's cell is aligned with the perfect one on the levels of the half of the atoms that lie furthest from the defect. The atoms described are any hydroxyl's O, the nearest metal to any H on metal and, where electrons are trapped, the nearby metal or pair of metals whose spheres gain most s electrons in r²SCAN. Beside an H, those must also match the metals that hold the electrons in our DFT code. If that leaves no O or no metal, the most changed one is added, which is that within 4 Å whose 1s level the defect moves most, up or down. In, Ga and Zn count as bonded to O within 2.65, 2.35 and 2.5 Å, and to H within 2.45, 2.2 and 2.25, and H to O within 1.3.", "film's_making": "The film is modelled by 8 cubic, periodic and stoichiometric cells of 174 atoms, with no surface and no hydrogen of their own. A learned potential cooled each from a melt, at 10 K/ps from 1,900 to 700 K, at no pressure. r²SCAN relaxed the cells to zero pressure, though a cube keeps a shear stress of about 1 GPa, and aged them: it put a vacancy (neutral, and +2) or a proton at each O, or a hydride beside each metal atom, relaxed, undid that and relaxed again, and kept any form that was over 0.04 eV lower with no O–O or metal–metal bond. A wider search can still find lower ones. A sputtered or ALD film isn't made so, and its structure may differ.", "known_errors": "An initial-state shift can have the wrong sign beside a defect: in our first 450 or so defects, r²SCAN's hole added 0.4 to 1.0 eV at a hydroxyl, and took 0.3 to 1.0 eV from a metal with trapped electrons, 0.2 ± 0.1 from a hydride's metal and 0.1 ± 0.2 from an O beside a vacancy. Beside a charged defect that was alone, with no free carriers, the shifts would be roughly 0.2 eV higher for each positive charge and lower for each negative one, which can be 100% of them, and that isn't added. The few drawn atoms leave the zero of the shifts with a hole unsure by about 0.04 eV, or 8% of a shift of 0.5 eV. In five defects' cells, a cutoff of 600 eV or four k-points moved r²SCAN's shifts by at most 0.01 eV, or 2% of their mean size. Between gases, such shifts were within about 5% of those of PySCF with all electrons, though each metal had only two or three gases. No larger cell was tried, and no second code has repeated a film.", "lab_check": "Against hydroxyls' measured O 1s shifts in eight crystalline hydroxides and oxyhydroxides, r²SCAN's were 14% (0.16 eV) off on average, mostly too small, which passes our bar of 25%. LAK's and HSE06's were 12% off. In amorphous InGaZnO₄, ZnGa₂O₄ and ZnAl₂O₄, seven separations of O 1s from a metal's line, less the same in that metal's own oxide, were 92% (0.23 eV) off in r²SCAN, which misses that bar, though the sources themselves scatter by 0.1 to 0.3 eV. The shifts of metal–metal bonds in GaSe and InSe had the right sign and were 33% too small, but are too few for a test. No shift at a vacancy or a hydride was checked.", "series": "XPS shifts: single H atoms in oxygen vacancies in amorphous Ga–Zn oxide (Ga:Zn = 5:1)", "cell": {"name": "cell 2, site 115, from a later search", "atoms_with_no_defect": "Ga60 Zn12 O102", "side_Å": 12.89, "film's_density_g/cm³": 5.2}, "charge": "−1", "hydrogen_is": "H on metal", "metals_about_the_vacant_site_in_the_perfect_film": "Ga3", "atoms_within_4_Å_of_the_defect_or_described_below,_by_their_numbers_in_this_cell,_xyz_in_Å": "the vacant site: 1.32 1.53 -0.64; H 173: 0.00 0.00 0.00; Ga 48: 2.71 1.03 -0.71; Ga 21: -0.66 -1.07 1.04; Ga 40: 1.38 2.52 0.73; Ga 19: -0.64 0.35 -1.65; O 163: -1.82 1.32 -0.53; O 101: -0.21 -2.42 -0.43; O 106: 0.82 -0.62 -2.38; O 134: -1.13 0.23 2.40; O 161: 2.97 -0.53 0.28; O 155: 0.77 -1.84 1.96; O 79: 3.41 0.98 -2.47; O 92: -0.57 1.80 -2.85; O 72: -0.31 2.75 1.47; O 78: 4.19 2.00 0.11; O 83: 1.72 1.57 2.38; O 133: -0.49 4.00 -0.81; O 146: -2.03 -0.83 -2.16; Ga 13: 0.60 -2.43 -2.11; O 100: 2.16 4.28 0.92; O 151: -2.11 -2.40 1.09; O 75: 3.23 3.98 -1.96; Ga 25: 0.00 1.67 3.02; Ga 58: 1.22 -3.20 0.61; Ga 38: -1.69 3.05 0.27; Zn 62: 3.10 0.33 2.16; Zn 68: 3.86 3.94 -0.14; Ga 42: -0.79 3.62 -2.56; Zn 66: 2.06 -0.09 -3.82; Ga 29: 4.08 2.65 -2.92; Zn 71: -2.83 -2.25 -1.05; Ga 18: -3.65 1.24 -0.81", "about_this_form": ["A wider search in r²SCAN has since found a lower form at this site and charge.", "Its H is bonded as at charge +1, and metals nearby trap the two further electrons. Except in Ga-rich films with no In, such forms nearly always lie over their site's form at +1 in HSE06, even with the Fermi level at the conduction edge."], "atoms": [{"line": "O 1s of atom 163", "is": "the most changed O within 4 Å", "neighbours_(and_how_many_O_each_metal_has)": "Ga at 1.85 Å (4 O), Ga at 1.90 Å (4 O), Ga at 1.91 Å (5 O)", "from_the_defect_Å": 2.31, "in_the_perfect_film": "Ga at 1.89 Å (4 O), Ga at 2.08 Å (5 O), Ga at 2.09 Å (5 O), Ga at 2.11 Å (5 O)", "moved_from_there_Å": 0.81, "initial-state_shift_in_r²SCAN_eV": -0.53, "of_which_the_change_from_the_perfect_film_eV": -0.8, "shift_with_the_hole_eV": {"r²SCAN": -0.58, "LAK": -0.59, "HSE06": -0.59}}, {"line": "Ga 2p of atom 21", "is": "the nearest metal to an H on metal", "neighbours": "O at 1.87, 1.93, 1.96 and 2.05 Å; H at 1.63 Å; nearest metal Ga at 2.88 Å", "from_the_defect_Å": 1.63, "in_the_perfect_film": "O at 1.89, 1.92, 1.93, 1.95 and 2.09 Å; nearest metal Ga at 2.93 Å", "moved_from_there_Å": 0.35, "initial-state_shift_in_r²SCAN_eV": 0.05, "of_which_the_change_from_the_perfect_film_eV": -0.15, "shift_with_the_hole_eV": {"r²SCAN": -0.21, "LAK": -0.18, "HSE06": -0.22}}, {"line": "Ga 2p of atom 40", "is": "a metal with a share of the trapped electrons", "neighbours": "O at 1.86, 1.93 and 1.93 Å; nearest metal Ga at 2.46 Å", "from_the_defect_Å": 1.7, "in_the_perfect_film": "O at 1.85, 1.85, 1.86 and 1.87 Å; nearest metal Ga at 2.80 Å", "moved_from_there_Å": 0.18, "s_electrons_gained_in_r²SCAN": 0.1, "initial-state_shift_in_r²SCAN_eV": -0.25, "of_which_the_change_from_the_perfect_film_eV": -0.43, "shift_with_the_hole_eV": {"r²SCAN": -0.71, "LAK": -0.72, "HSE06": -0.77}}, {"line": "Ga 2p of atom 48", "is": "a metal with a share of the trapped electrons", "neighbours": "O at 1.86, 1.90 and 1.95 Å; nearest metal Ga at 2.46 Å", "from_the_defect_Å": 1.48, "in_the_perfect_film": "O at 1.80, 1.84, 1.85 and 1.89 Å; nearest metal Ga at 3.01 Å", "moved_from_there_Å": 0.42, "s_electrons_gained_in_r²SCAN": 0.08, "initial-state_shift_in_r²SCAN_eV": -0.15, "of_which_the_change_from_the_perfect_film_eV": -0.13, "shift_with_the_hole_eV": {"r²SCAN": -0.6, "LAK": -0.61, "HSE06": -0.64}}], "other_atoms_within_4_Å": {"columns": "the atom (and its neighbours), its distance from the defect in Å, its initial-state shift in r²SCAN, and the change in that from the perfect film, in eV", "rows": ["Ga 19 (4 O and 1 H, was 4 O) 1.81 -0.11 -0.24", "O 101 (Ga3) 2.47 -0.85 -0.42", "O 106 (Ga2Zn) 2.59 -0.31 -0.11", "O 134 (Ga3) 2.66 -0.38 -0.11", "O 161 (Ga2Zn) 2.79 -0.44 -0.33", "O 155 (Ga3) 2.80 -0.10 0.02", "O 79 (Ga3Zn) 2.83 0.02 -0.27", "O 92 (Ga3) 2.92 -0.24 -0.21", "O 72 (Ga3, was Ga4) 2.93 -0.65 -0.53", "O 78 (Ga2Zn) 3.00 -0.36 -0.42", "O 83 (Ga2Zn) 3.04 -0.68 -0.47", "O 133 (Ga2Zn) 3.07 -0.38 -0.27", "O 146 (Ga2Zn) 3.08 -0.09 0.00", "Ga 13 (4 O) 3.27 -0.17 -0.35", "O 100 (Ga2Zn2) 3.27 -0.02 -0.49", "O 151 (Ga3Zn, was Ga2Zn) 3.37 0.27 0.23", "O 75 (Ga2Zn) 3.38 0.21 -0.09", "Ga 25 (5 O) 3.45 -0.45 -0.25", "Ga 58 (5 O) 3.48 -0.35 -0.18", "Ga 38 (5 O) 3.49 -0.38 -0.45", "Zn 62 (4 O) 3.52 0.03 -0.24", "Zn 68 (4 O) 3.54 0.14 -0.25", "Ga 42 (4 O) 3.54 -0.69 -0.09", "Zn 66 (5 O) 3.65 -0.46 -0.01", "Ga 29 (4 O) 3.76 0.02 -0.11", "Zn 71 (4 O) 3.76 -0.11 0.03", "Ga 18 (4 O, was 5 O) 3.94 -0.12 -0.21"]}, "initial-state_shifts_in_r²SCAN_of_the_cell's_101_O": {"mean_change_from_the_perfect_film_of_the_16_within_4_Å_eV": -0.27, "greatest_eV": {"here": 0.7, "at_the_same_sites_in_the_perfect_film": 0.72}, "number_over_+0.8_eV": {"here": 0, "at_the_same_sites_in_the_perfect_film": 0}}, "rough_addition_to_the_shifts_beside_the_defect_if_it_were_alone,_with_no_background_or_free_carriers,_as_a_point_charge_in_the_film's_calculated_static_permittivity_eV": -0.24, "mean_seconds_for_one_hole_on_16_vCPUs,_with_the_last_two_starting_from_r²SCAN's_orbitals": {"the start in PBEsol": 314, "r²SCAN": 367, "LAK": 356, "HSE06": 3521}, "run_times": ["r²SCAN ground state, with core levels and field gradients, in VASP, 2 runs (174 atoms): 493 to 611 s each on 16 vCPUs (Intel Xeon).", "single points with a core hole in r²SCAN, then LAK, then HSE06, in VASP, 4 runs (174 atoms): 3,494 to 5,024 s each on 16 vCPUs (AMD EPYC).", "LAK ground state, with core levels and field gradients, in VASP (174 atoms): 817 s on 16 vCPUs (AMD EPYC).", "HSE06 ground state, with core levels and field gradients, in VASP (174 atoms): 3,309 s on 16 vCPUs (AMD EPYC)."]}